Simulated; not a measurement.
{"formula": "Tm5Si2Sb2", "space_group": "Cmce", "property": "pair of antisites", "of": {"defect": "Sb and Si on each other's sites", "charge": 0}, "method": {"name": "r²SCAN supercell, relaxed in a fixed cell", "program": "our DFT code", "known_error": "It wasn't checked against measurement; in our tests larger cells changed it by up to 0.52 eV, and may change it by more where the two atoms aren't neighbours or leave their sites."}, "notes": ["Two nearby atoms of unlike elements, from among Sb, Si and Tm, were exchanged in a supercell of 54 atoms that repeats every 10.9 Å, and all atoms were relaxed in the fixed cell.", "An element's sites are numbered in the order in which the structure lists them.", "The values leave out spin–orbit coupling.", "The remaining notes are on the crystal's structure and ground state.", "Tm is calculated as trivalent, with its 4f electrons held in the core, so their moment and levels are left out. Its PAW file is pslibrary's, regenerated with an added f projector that was set by agreement with VASP.", "The ground state's values with spin–orbit coupling are our DFT code's without it, plus the changes that VASP finds in r²SCAN, since our DFT code can't add it with our PAW files that hold 4f electrons in the core."], "structure": {"cell": {"a": 14.833, "b": 7.727, "c": 7.749}, "sites": [["Tm", "4a", 0, 0, 0], ["Tm", "16g", 0.1249, 0.1641, 0.336], ["Si", "8f", 0, 0.1349, 0.6338], ["Sb", "8d", 0.2051, 0, 0]], "relaxed_in": "r²SCAN", "starting_structure": "a measured one from the Crystallography Open Database"}, "values": {"energy_to_exchange_two_nearby_atoms_eV": 0.71}, "ground_state": {"method": "r²SCAN", "program": "our DFT code", "energy_above_hull_meV_per_atom": 0, "magnetic_order_without_4f_moments": "none"}, "notes_on_the_results": {"notes": ["The cheapest pair is Sb–Si (4.62 Å), whose exchange takes 0.71 eV.", "The mean distance to the atoms that were nearest to each site goes from 3.11 to 2.99 Å with Si on Sb's site (7 Tm) and from 2.96 to 3.06 Å with Sb on Si's site (8 Tm and 1 Si).", "A learned potential (PET-OMat) gave DFT its first guesses, and found no other low minimum by pushing the atoms around this pair, leaving aside any in which it goes back. Also relaxed: Sb–Si (4.29 Å), 0.01 eV higher; Sb–Si (4.28 Å), 0.02 eV higher; Si–Tm2 (2.97 Å), 4.18 eV higher. Part of that comparison is only on the relaxation's coarser k-points. Further pairs were relaxed only with that potential, which puts Si–Tm2 (2.88 Å), Si–Tm1 (3.02 Å), Sb–Tm2 (3.13 Å) and 3 more higher, though it can misrank them."]}, "run_times": {"this_property": ["The learned potential PET-OMat, relaxations of a supercell with an antisite pair (54 atoms, 10 defect positions): 28 s on 16 vCPUs (AMD EPYC).", "Our DFT code, r²SCAN relaxation in a fixed cell, 5 runs (54 atoms, 12 k-points): from 28 s (5 steps) to 3.2 min (12 steps) on 16 vCPUs, summing to 6.4 min.", "Our DFT code, r²SCAN single point, 4 runs: from 1.9 min (18 atoms, 360 k-points) to 7.8 min (54 atoms, 120 k-points) on 16 vCPUs, summing to 18 min.", "Our DFT code, r²SCAN single point (18 atoms, 36 k-points): 30 s on 4 vCPUs (Intel Xeon).", "Together these used 6.5 vCPU-hours.", "Its runs, timed or not, include those on the perfect crystal."]}}